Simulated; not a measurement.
{"formula": "PdB2S4O16", "space_group": "P-1", "property": "lattice thermal conductivity", "of": {"temperature_K": 600}, "method": {"name": "the phonons' Boltzmann equation by relaxation times, with three-phonon and isotope scattering, and wave-like tunnelling between branches, on forces from r²SCAN+rVV10", "program": "The DFT code and phono3py 4.13, with our own scripts for the force constants", "known_error": "In our tests near 300 K, some in PBEsol, crystals that were too anharmonic for this method or had imaginary modes came out at 0.3 to 4 times the measured value."}, "notes": ["The crystal is taken as perfectly ordered, and any mixing of its elements on one kind of site, as in a solid solution, would usually lower the conductivity, and greatly if their masses differ widely.", "An element's sites are numbered in the order in which the structure lists them.", "Wavevectors q are in the reciprocal axes of the conventional cell.", "The remaining notes are on the crystal's structure and ground state.", "In our tests on compounds of Rh, Ir, Pd, Pt or Au with oxygen or a halogen, the gap in r²SCAN+rVV10 was typically 30 to 50% narrower than HSE06's, which may itself be too wide."], "caution": "Some of these results are doubtful; see the notes after them.", "values": {"conductivity_W_per_m_K": null}, "structure": {"cell": {"a": 5.294, "b": 7.163, "c": 7.909, "alpha": 73.63, "beta": 78.81, "gamma": 92.91}, "sites": [["Pd", "1a", 0, 0, 0], ["B", "2i", 0.1022, 0.2787, 0.4781], ["S", "2i", 0.0754, 0.4266, 0.7605], ["S", "2i", 0.2669, 1.0117, 0.3128], ["O", "2i", 0.0639, 0.0832, 0.2145], ["O", "2i", 0.1158, 0.4369, 0.3119], ["O", "2i", 0.1074, 0.7366, 0.109], ["O", "2i", 0.168, 0.8069, 0.4468], ["O", "2i", 0.2147, 0.3568, 0.6038], ["O", "2i", 0.2818, 0.1398, 0.4364], ["O", "2i", 0.2648, 0.5151, 0.8257], ["O", "2i", 0.5152, 1.0035, 0.2128]], "relaxed_in": "r²SCAN+rVV10", "starting_structure": "a guess, made by putting other elements into another crystal's structure, and relaxing or resizing it with learned potentials"}, "ground_state": {"method": "r²SCAN+rVV10", "program": "dft", "energy_above_hull_meV_per_atom": 6, "magnetic_order": "none"}, "notes_on_the_results": {"notes": ["The conductivity isn't settled, since the fitted force constants give imaginary phonons, among them one of 12i cm⁻¹ at q = (1/4, 0, 0) (in the Brillouin zone of P-1), moving the atoms mostly along b, with 50% of its kinetic energy on O, 25% on S (12% on S1 and 12% on S2) and 21% on Pd, so the crystal may be unstable at 0 K in this method, though the error from the fit or the k-points can be as large in a soft mode.", "With the imaginary modes simply left out, phono3py gives 1.4 W/(m K) at 600 K, as a mean over directions, with principal values from 0.60 to 2.0. That is by relaxation times and tunnelling, and without four-phonon scattering. It may be far off, and counts as no value. In our test in DFT, five real crystals with modes of up to 110i cm⁻¹ came out at 0.3 to 1.9 times their measured conductivities.", "In its harmonic spectrum, by frozen waves, a mode at Γ or on the zone's boundary is too soft, beside the calculation's noise, to be sure of its frequency or that it's real."]}, "run_times": {"this_property": ["Drawing of randomly displaced supercells: 4 s on 4 vCPUs (AMD EPYC).", "r²SCAN+rVV10 single point, 146 runs: from 8 s (69 atoms, 2×2×2 k-mesh) to 34 s (115 atoms, 12 k-points) on 16 vCPUs (AMD EPYC), summing to 38 min.", "r²SCAN DFPT permittivity and Born charges with their ground state (23 atoms, 60 k-points, further k-points of its own for the field's response): 21 s on 16 vCPUs (AMD EPYC).", "phono3py, harmonic phonons, after a fit of force constants to given forces (23 atoms, 315 q-points): 18 min on 16 vCPUs (AMD EPYC).", "phono3py, phonon Boltzmann transport by relaxation times with three-phonon scattering, after a fit of force constants to given forces (23 atoms, 315 q-points): 26 min on 16 vCPUs (AMD EPYC).", "Together these used 22 vCPU-hours."]}}